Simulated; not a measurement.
{"formula": "Ti3GaN", "space_group": "P4/mbm", "property": "electric field gradients and quadrupole couplings", "method": {"name": "r²SCAN", "program": "dft", "known_error": "In our tests on 74 crystals, none a known magnet or with a U, 83 quadrupole couplings lay typically 10% from the measured ones, but small ones can be far off, and in four salts with nearly degenerate d orbitals Fe's Mössbauer splittings were mostly 1.6 to 3 times too large."}, "notes": ["The gradients are for atoms at rest. Vzz is the tensor's principal value of largest size. A coupling is the size of eQVzz/h, for the isotope's tabulated quadrupole moment Q (Stone, IAEA, INDC(NDS)-0833, 2021). A site's number counts its element's sites in the structure's order.", "The gradients are those of the magnetic state, whose order, uneven filling of the orbitals or slight distortion can give a site a gradient or an asymmetry that the structure's symmetry forbids. Where it makes a site's atoms differ, the largest is given. An NQR line leaves out the hyperfine field of that order, which would split it."], "caution": "Some of these results are doubtful; see the notes after them.", "values": {"sites": {"Ti1": {"Vzz_1e21_V_per_m2": -6.75, "asymmetry": 0.0, "isotope": "49Ti", "quadrupole_coupling_size_MHz": 40.3, "highest_NQR_line_MHz": 8.63}, "Ti2": {"Vzz_1e21_V_per_m2": -8.58, "asymmetry": 0.45, "isotope": "49Ti", "quadrupole_coupling_size_MHz": 51.2, "highest_NQR_line_MHz": 10.8}, "Ga": {"Vzz_1e21_V_per_m2": 4.98, "asymmetry": 0.76, "Vzz_axis": "at right angles to c", "isotope": "69Ga", "quadrupole_coupling_size_MHz": 20.6, "highest_NQR_line_MHz": 11.2}, "N": {"Vzz_1e21_V_per_m2": 1.92, "asymmetry": 0.0, "isotope": "14N", "quadrupole_coupling_size_MHz": 0.947, "highest_NQR_line_MHz": 0.71}}}, "structure": {"cell": {"a": 5.655, "c": 4.273}, "sites": [["Ti", "2a", 0, 0, 0], ["Ti", "4h", 0.2043, 0.7043, 0.5], ["Ga", "2d", 0, 0.5, 0], ["N", "2b", 0, 0, 0.5]], "relaxed_in": "r²SCAN", "starting_structure": "a calculated one from the Open Quantum Materials Database"}, "ground_state": {"method": "r²SCAN", "program": "dft", "energy_above_hull_meV_per_atom": 75, "magnetic_order": "ferromagnetic", "kind_of_order_is_decided_in_this_method": false}, "notes_on_the_results": {"notes": ["By Löwdin's projections, Ga's p orbital along the axis of Vzz holds 0.90 electrons, and the two across it 0.97 each on average. These counts move charge from anions to cations, so they compare only between sites with like neighbours, and to about 0.03 electron. In our tests an imbalance of under 0.2 electron followed the gradient poorly.", "At Ti1, Ti2 and N, a coarser mesh of k-points may change the gradient by up to a quarter, or by 0.04 × 10²¹ V/m² where it is small.", "The remaining notes are on the crystal's structure and ground state.", "The crystal lies 75 meV per atom above another structure of this formula, one from OQMD in space group Cmcm.", "The magnetic order is undecided, since the lowest states are too close to rank with confidence. DFT often gives a metal weak moments that the real one lacks, so this one's may not be real."]}, "run_times": {"this_property": ["r²SCAN single point with electric field gradients, 2 runs (10 atoms, spin-polarised): 38 s (1,280 k-points) and 64 s (2,880 k-points) on 16 vCPUs (AMD EPYC).", "r²SCAN single point (10 atoms, 768 k-points, spin-polarised): 20 s on 16 vCPUs (Intel Xeon).", "Together these used 33 vCPU-minutes."]}}